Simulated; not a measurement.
{"formula": "CuSO4·5H2O", "space_group": "P-1", "property": "magnetic ground state among collinear orders", "method": {"name": "r²SCAN+rVV10", "program": "dft", "known_error": "On insulators without a U in our tests, it told rightly whether a magnet has a net moment or is an antiferromagnet in 124 of 135, missed measured ordered moments by 0.4 μB on average, and gave an order to 9 of 22 that really have none. Its competing phases and elements may have used one too. Put on one zero, their energies agreed within 0.13 meV per atom in nine of ten, but about one magnetic run in fifty ended in another state."}, "notes": ["The moments are spins alone, and a site's is that within a sphere whose radius is about 0.4 of its atom's shortest bond.", "A label such as Cu1 counts that element's sites, in the structure's order.", "Without a U, the gap in r²SCAN+rVV10 of a compound with moments on an open d shell can be several times too narrow."], "caution": "Some of these results are doubtful; see the notes after them.", "values": {"magnetic_order": "ferromagnetic", "kind_of_order_is_decided_in_this_method": false, "net_moment_μB_per_formula_unit": 1.0, "magnetisation_T": 0.067, "site_moments_μB": {"Cu1": 0.77, "Cu2": 0.74}, "list_of_orders": [{"order": "spins opposed in none of the Cu1–Cu2 pairs at 5.43 Å, all of the Cu1–Cu1 pairs at 5.95 Å and all at 6.00 Å", "energy_meV_per_magnetic_atom": -0.3}, {"order": "spins opposed in half of the Cu1–Cu2 pairs at 5.43 Å, all of the Cu1–Cu1 pairs at 5.95 Å and all at 6.00 Å", "energy_meV_per_magnetic_atom": -0.3}, {"order": "spins opposed in none of the Cu1–Cu2 pairs at 5.43 Å, none of the Cu1–Cu1 pairs at 5.95 Å and all at 6.00 Å", "energy_meV_per_magnetic_atom": -0.3}, {"order": "spins opposed in all of the Cu1–Cu2 pairs at 5.43 Å, all of the Cu1–Cu1 pairs at 5.95 Å and all at 6.00 Å", "energy_meV_per_magnetic_atom": -0.3}, {"order": "parallel spins", "energy_meV_per_magnetic_atom": 0}]}, "structure": {"cell": {"a": 5.948, "b": 6.005, "c": 10.464, "alpha": 77.25, "beta": 82.44, "gamma": 72.66}, "sites": [["Cu", "1a", 0, 0, 0], ["Cu", "1g", 0, 0.5, 0.5], ["H", "2i", 0.0791, 0.1905, 0.7055], ["H", "2i", 0.1222, 0.3093, 0.0946], ["H", "2i", 0.1601, 0.6358, 0.8835], ["H", "2i", 0.2237, 0.788, 0.5136], ["H", "2i", 0.2401, 0.6039, 0.6489], ["H", "2i", 0.2988, 0.9026, 0.3063], ["H", "2i", 0.3293, 0.1703, 0.6247], ["H", "2i", 0.333, 0.0975, 0.3737], ["H", "2i", 0.3391, 0.1824, 0.8736], ["H", "2i", 0.4267, 0.8942, 0.8896], ["S", "2i", 0.3812, 0.5109, 0.216], ["O", "2i", 0.0165, 0.7329, 0.9242], ["O", "2i", 0.1572, 0.2052, 0.6173], ["O", "2i", 0.1356, 0.6928, 0.5789], ["O", "2i", 0.2106, 0.7491, 0.1873], ["O", "2i", 0.291, 0.0345, 0.8967], ["O", "2i", 0.3388, 0.3949, 0.3531], ["O", "2i", 0.3662, 0.3616, 0.1237], ["O", "2i", 0.37, 0.9248, 0.3797], ["O", "2i", 0.3747, 0.4585, 0.8008]], "relaxed_in": "r²SCAN+rVV10", "starting_structure": "a measured one from the Crystallography Open Database"}, "ground_state": {"method": "r²SCAN+rVV10", "program": "dft", "energy_above_hull_meV_per_atom": 0}, "notes_on_the_results": {"notes": ["By their coarse meshes of k-points, the list's energies can be several meV off.", "The lowest orders that were compared lie within 1 meV per magnetic atom of each other, so in this method the crystal would order only below about 10 K, if at all, unless other pairs of spins couple more strongly.", "Its volume ends 5% smaller than in the measured structure from which it began. The calculation leaves out thermal and zero-point expansion.", "Learned potentials relaxed some other structures of this formula and put them higher, and DFT didn't calculate them, so one may still be lower.", "The magnetic order is undecided, since the lowest states are too close to rank with confidence. One of them has opposed spins and no net moment, and the values are for another.", "No state is clearly lower than this one, of those found from 13 collinear starts. The list's distances and energies, per Cu, are from rougher runs with fewer k-points, on the structure relaxed from parallel spins. With the full k-points, and relaxed only where that promised a gain, the best other state lies 0.3 meV per Cu lower. That is so slight that parallel spins are shown by convention. In the rougher runs, an opposed order at +0.1 meV per Cu has a gap in r²SCAN+rVV10 that is 0.06 eV wider than parallel spins'. The list leaves out further states, from −0.3 up."]}}